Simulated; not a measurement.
{"formula": "LaRhPdP2", "space_group": "P4/nmm", "property": "band gap", "method": {"name": "HSE06, without phonons or spin–orbit coupling", "program": "dft", "known_error": "In our tests HSE06 closed several narrow gaps, of up to 0.3 eV, and an optical one of 0.75 eV. A zero can also be false where the real crystal has a lower symmetry."}, "notes": ["The run keeps the crystal's symmetry, so it could miss a gap that needs orbitals or charges to order.", "An atomic sphere holds only a third to three quarters of a 4d or 5d ion's spin.", "The remaining notes are on the crystal's structure and ground state.", "r²SCAN can give a metal moments that are too large, or that the real one lacks, and can choose the wrong order."], "caution": "The crystal's structure or ground state is in some doubt; see the notes after the results.", "structure": {"origin_choice": 2, "cell": {"a": 4.244, "c": 9.721}, "sites": [["La", "2c", 0.25, 0.25, 0.2543], ["Pd", "2c", 0.25, 0.25, 0.6189], ["Rh", "2a", 0.75, 0.25, 0], ["P", "2b", 0.75, 0.25, 0.5], ["P", "2c", 0.25, 0.25, 0.8722]], "relaxed_in": "r²SCAN", "starting_structure": "a guess, made by putting other elements into a known structure and scaling its cell"}, "values": {"band_gap_eV": 0.0, "sizes_of_the_largest_moments_within_atomic_spheres_μB": {"Rh": 0.44}}, "ground_state": {"method": "r²SCAN", "program": "dft", "energy_above_hull_meV_per_atom": 102, "band_gap_eV": 0.0, "magnetic_order": "antiferromagnetic", "kind_of_order_is_decided_in_this_method": false}, "notes_on_the_results": {"notes": ["The remaining notes are on the crystal's structure and ground state.", "The crystal lies 102 meV per atom above another structure of this formula, one built by analogy with a form of LaRhPdAs₂, in space group P4/nmm too but with its atoms arranged differently.", "The magnetic order is undecided, since the lowest states are too close to rank with confidence.", "The ground state leaves out spin–orbit coupling, which is strong on Rh, and can change or remove the moments, and with them the order and any gap."]}, "run_times": {"this_property": ["HSE06 single point with band energies (20 atoms, 50 k-points, bands at 5 k-points, spin-polarised): 50 s on 16 vCPUs (AMD EPYC).", "HSE06 single point (20 atoms, 50 k-points, spin-polarised): 76 s on 16 vCPUs (Intel Xeon).", "Together these used 34 vCPU-minutes."]}}